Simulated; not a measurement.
{"material": "ZrMo₂ on Si(110)", "family": "metallic compounds on silicon and germanium", "design": {"semiconductor": "Si", "face": "(110)", "contact": "ZrMo2"}, "name": "ZrMo₂ on Si(110)", "semiconductor": "Si", "semiconductor_face": "(110)", "contact": "ZrMo2", "contact_structure": "relaxed from COD 1522745", "contact_space_group": "Fd-3m", "spin": "none, so any magnetic order is left out", "terminating_element": null, "segregated_element": null, "method": "Periodic cells of alternating semiconductor and contact, each with two interfaces and its own orientation of the contact, which takes the strain. The learned potential PET-MAD chose each cell's endings and arrangement. Our DFT code then relaxed all but the semiconductor's middle in r²SCAN (PAW, 480 eV). A barrier joins r²SCAN's Fermi level to the bulk's HSE06 band edges through the electrostatic potential in that middle, with spin–orbit coupling in the valence edge. It and the interface energy are means of the cell's two interfaces. The interface energy is against the bulk semiconductor and the strained contact, whose strain energy is the learned potential's, at the chemical potentials given, and against the pure element for any added atoms. A relaxation has settled once its forces are under 0.12 eV/Å and the next step promises under 0.03 eV, or once they are under 0.35 eV/Å and two steps have gained under 0.03 eV.", "check_against_measurements": {"summary": "This method failed its comparison with measurements on such contacts. Against published barriers of 12 compound contacts on Si and Ge, half of them sputtered nitrides and most with one reading, it was 0.30 eV off (root mean square). The difference between two contacts was 0.36 eV off, which is worse than the 0.26 eV of predicting none, and had the right sign in only 7 of 18 pairs that differ by 0.2 eV or more. Three of the nitrides, including the worst miss, had an amorphous layer at the interface, which the calculation lacks, but it fails without them too. SiGe and interface energies are unchecked. So these values are this method's, and aren't known to be a real contact's.", "properties": {}}, "notes": ["every interface is clean and at 0 K; the search lets the outer 3 to 4 Å of each crystal mix, which for a reactive metal can take up most or all of the contact, as that may be only 11 Å thick", "the search is short and can miss the lowest arrangement, and the barriers have no image lowering or band bending", "the k-mesh is shifted to leave out the zone's centre, so states at a band's very edge aren't sampled; a negative barrier means that the Fermi level lies in the band, and its size is rough", "VASP supplied the band edges' small steps from the k-mesh to the true extrema, and the spin–orbit shift"], "caution": "Some of these results are doubtful; see the notes after them.", "electron_barrier_eV": 0.33, "hole_barrier_eV": 0.79, "hse06_band_gap_eV": 1.12, "interface_energy_J_per_m2": -0.15, "values_are": "means over the cells", "cells_without_a_result": 0, "barrier_standard_error_eV": 0.08, "barrier_standard_error_is": "from the 0.14 eV by which such a contact's cells usually scatter", "chemical_potentials_against_the_elements_eV": {"Si": 0.0, "Zr": -0.2, "Mo": -0.1}, "cells": [{"contact_face": "(110)", "contact_strains_percent": [1.3, 1.3], "area_angstrom2": 41.8, "formula": "Mo19Si52Zr14", "electron_barrier_eV": 0.44, "hole_barrier_eV": 0.68, "interface_energy_J_per_m2": -0.19, "rough_electron_barriers_at_the_semiconductors_upper_and_lower_faces_from_the_field_in_its_middle_eV": [0.59, 0.29], "depth_of_the_deepest_atom_whose_bonding_differs_from_the_bulks_angstrom": 5.8, "k_mesh": [6, 4, 1], "largest_force_eV_per_angstrom": 0.095, "relaxation_settled": true, "thickest_mixed_layer_angstrom": 3.2, "contact_atoms": 33, "contact_atoms_over_3.6_angstrom_from_the_semiconductors": 16, "structure_from_the_learned_potential": {"lattice_angstrom": [[0.0, 5.44, 0.0], [-7.693, 0.0, 0.0], [-1.621, 1.523, 37.817]], "species": ["Mo", "Mo", "Zr", "Zr", "Mo", "Mo", "Si", "Zr", "Zr", "Mo", "Si", "Si", "Si", "Si", "Zr", "Zr", "Si", "Si", "Si", "Si", "Si", "Si", "Si", "Si", "Si", "Si", "Si", "Si", "Si", "Si", "Si", "Si", "Si", "Si", "Si", "Si", "Si", "Si", "Si", "Si", "Si", "Si", "Si", "Si", "Si", "Si", "Si", "Si", "Si", "Si", "Si", "Si", "Si", "Si", "Si", "Si", "Si", "Zr", "Si", "Zr", "Si", "Si", "Si", "Si", "Si", "Mo", "Mo", "Mo", "Zr", "Zr", "Mo", "Mo", "Mo", "Zr", "Mo", "Zr", "Mo", "Mo", "Mo", "Zr", "Mo", "Zr", "Mo", "Mo", "Mo"], "cartesian_positions_angstrom": [[-5.862, 1.501, -15.657], [-5.86, 4.225, -15.655], [-2.94, 2.869, -15.6], [-1.051, 0.163, -15.592], [-3.914, 0.145, -14.379], [-0.101, 2.851, -14.333], [-1.977, 4.264, -13.242], [-4.83, 2.862, -13.069], [-6.908, 0.097, -12.988], [-2.005, 1.549, -12.585], [-4.078, 0.063, -11.944], [-7.489, 2.909, -11.873], [-5.869, 1.416, -10.846], [-3.62, 2.269, -10.63], [-1.81, 4.228, -10.304], [-5.579, 4.161, -10.023], [-1.24, 1.478, -10.096], [-7.008, 0.79, -8.88], [-3.327, 0.673, -8.922], [-3.885, 4.077, -7.767], [-7.781, 4.133, -7.811], [-2.104, 2.532, -7.833], [-5.997, 2.602, -7.699], [-5.765, 1.344, -5.737], [-1.906, 1.369, -5.777], [-3.832, -0.018, -5.792], [-0.01, -0.019, -5.802], [-3.846, 4.08, -3.846], [0.0, 4.08, -3.846], [-1.923, 2.72, -3.846], [-5.77, 2.72, -3.846], [-1.923, 1.36, -1.923], [-5.77, 1.36, -1.923], [0.0, 0.0, -1.923], [-3.846, 0.0, -1.923], [0.0, 4.08, 0.0], [-3.846, 4.08, 0.0], [-5.77, 2.72, 0.0], [-1.923, 2.72, 0.0], [-5.77, 1.36, 1.923], [-1.923, 1.36, 1.923], [-3.846, 0.0, 1.923], [0.0, 0.0, 1.923], [-3.846, 4.08, 3.846], [0.0, 4.08, 3.846], [-1.923, 2.72, 3.846], [-5.77, 2.72, 3.846], [-1.962, 1.335, 5.715], [-5.764, 1.416, 5.839], [-0.015, -0.022, 5.784], [-3.87, -0.008, 5.794], [-3.401, 4.511, 7.914], [-7.629, 1.177, 8.088], [-2.019, 2.468, 7.77], [-5.823, 2.771, 7.89], [-0.165, 4.115, 7.863], [-4.561, 0.094, 10.026], [-1.721, 0.344, 9.809], [-6.51, 1.474, 10.167], [-3.91, 2.84, 9.985], [-1.261, 3.063, 10.391], [-7.461, 0.237, 12.022], [-7.339, 3.204, 12.059], [-4.508, 4.438, 12.233], [-2.793, 1.491, 12.188], [-5.458, 1.702, 12.556], [-1.817, 4.394, 12.646], [-3.604, 3.01, 14.242], [-0.739, 1.685, 14.242], [-6.455, 4.43, 14.274], [-3.625, 0.299, 14.293], [-1.69, 4.389, 15.516], [-5.527, 1.692, 15.511], [-4.568, 4.394, 16.896], [-7.463, 0.324, 16.829], [-2.656, 1.678, 16.888], [-7.457, 3.037, 16.83], [-1.688, 4.395, 18.198], [-5.544, 1.675, 18.209], [-0.739, 1.677, 19.499], [-3.616, 3.037, 19.549], [-6.498, 4.396, 19.501], [-3.613, 0.312, 19.552], [-5.555, 1.678, 20.832], [-1.689, 4.396, 20.85]]}, "structure_relaxed_in_r2scan": {"lattice_angstrom": [[0.0, 5.44, 0.0], [-7.693, 0.0, 0.0], [-1.584, 1.611, 37.846]], "species": ["Mo", "Mo", "Zr", "Zr", "Mo", "Mo", "Si", "Zr", "Zr", "Mo", "Si", "Si", "Si", "Si", "Zr", "Zr", "Si", "Si", "Si", "Si", "Si", "Si", "Si", "Si", "Si", "Si", "Si", "Si", "Si", "Si", "Si", "Si", "Si", "Si", "Si", "Si", "Si", "Si", "Si", "Si", "Si", "Si", "Si", "Si", "Si", "Si", "Si", "Si", "Si", "Si", "Si", "Si", "Si", "Si", "Si", "Si", "Si", "Zr", "Si", "Zr", "Si", "Si", "Si", "Si", "Si", "Mo", "Mo", "Mo", "Zr", "Zr", "Mo", "Mo", "Mo", "Zr", "Mo", "Zr", "Mo", "Mo", "Mo", "Zr", "Mo", "Zr", "Mo", "Mo", "Mo"], "cartesian_positions_angstrom": [[-5.985, 1.454, -15.578], [-5.987, 4.178, -15.588], [-3.061, 2.822, -15.546], [-1.194, 0.125, -15.535], [-4.06, 0.091, -14.347], [-0.209, 2.815, -14.31], [-2.105, 4.213, -13.206], [-4.975, 2.804, -13.017], [-7.037, 0.05, -12.938], [-2.149, 1.505, -12.516], [-4.244, 0.008, -11.902], [-7.628, 2.891, -11.833], [-6.004, 1.41, -10.79], [-3.757, 2.231, -10.614], [-1.983, 4.22, -10.267], [-5.741, 4.129, -10.014], [-1.327, 1.482, -10.068], [-7.109, 0.807, -8.825], [-3.441, 0.73, -8.833], [-3.919, 4.069, -7.81], [-7.8, 4.11, -7.817], [-2.106, 2.552, -7.824], [-5.997, 2.589, -7.708], [-5.758, 1.346, -5.742], [-1.917, 1.372, -5.772], [-3.835, -0.033, -5.819], [-0.013, -0.016, -5.809], [-3.846, 4.08, -3.846], [0.0, 4.08, -3.846], [-1.923, 2.72, -3.846], [-5.77, 2.72, -3.846], [-1.923, 1.36, -1.923], [-5.77, 1.36, -1.923], [0.0, 0.0, -1.923], [-3.846, 0.0, -1.923], [0.0, 4.08, 0.0], [-3.846, 4.08, 0.0], [-5.77, 2.72, 0.0], [-1.923, 2.72, 0.0], [-5.77, 1.36, 1.923], [-1.923, 1.36, 1.923], [-3.846, 0.0, 1.923], [0.0, 0.0, 1.923], [-3.846, 4.08, 3.846], [0.0, 4.08, 3.846], [-1.923, 2.72, 3.846], [-5.77, 2.72, 3.846], [-1.969, 1.322, 5.684], [-5.747, 1.439, 5.861], [0.002, 0.013, 5.778], [-3.835, -0.056, 5.812], [-2.965, 4.484, 7.879], [-7.683, 1.288, 8.173], [-2.201, 2.216, 7.837], [-5.948, 2.88, 7.901], [-0.334, 4.268, 7.864], [-4.636, 0.284, 10.25], [-1.753, 0.424, 9.908], [-6.646, 1.595, 10.268], [-3.953, 2.984, 10.042], [-1.326, 3.195, 10.433], [-7.655, 0.415, 12.141], [-7.562, 3.08, 12.207], [-4.634, 4.474, 12.323], [-2.885, 1.579, 12.255], [-5.566, 1.741, 12.612], [-1.874, 4.47, 12.786], [-3.734, 3.056, 14.367], [-0.905, 1.718, 14.401], [-6.599, 4.472, 14.351], [-3.74, 0.356, 14.376], [-1.779, 4.437, 15.647], [-5.659, 1.729, 15.605], [-4.671, 4.44, 16.976], [-7.555, 0.372, 16.954], [-2.776, 1.724, 16.99], [-7.554, 3.088, 16.956], [-1.79, 4.434, 18.309], [-5.639, 1.722, 18.31], [-0.823, 1.714, 19.625], [-3.713, 3.075, 19.627], [-6.598, 4.438, 19.622], [-3.71, 0.357, 19.63], [-5.631, 1.719, 20.926], [-1.796, 4.435, 20.933]]}}, {"contact_face": "(100)", "contact_strains_percent": [1.3, -4.5], "area_angstrom2": 83.7, "formula": "Mo42Si112Zr28", "electron_barrier_eV": 0.21, "hole_barrier_eV": 0.91, "interface_energy_J_per_m2": -0.17, "depth_of_the_deepest_atom_whose_bonding_differs_from_the_bulks_angstrom": 3.9, "k_mesh": [6, 2, 1], "largest_force_eV_per_angstrom": 0.096, "relaxation_settled": true, "thickest_mixed_layer_angstrom": 2.1, "contact_atoms": 70, "contact_atoms_over_3.6_angstrom_from_the_semiconductors": 42, "structure_from_the_learned_potential": {"lattice_angstrom": [[0.0, 5.44, 0.0], [-15.386, 0.0, 0.0], [-4.529, 0.011, 40.587]], "species": ["Mo", "Mo", "Mo", "Mo", "Mo", "Mo", "Zr", "Zr", "Zr", "Mo", "Mo", "Mo", "Mo", "Mo", "Mo", "Zr", "Zr", "Zr", "Si", "Si", "Si", "Si", "Si", "Si", "Si", "Si", "Zr", "Zr", "Si", "Si", "Si", "Si", "Si", "Si", "Si", "Si", "Si", "Si", "Si", "Si", "Si", "Si", "Si", "Si", "Si", "Si", "Si", "Si", "Si", "Si", "Si", "Si", "Si", "Si", "Si", "Si", "Si", "Si", "Si", "Si", "Si", "Si", "Si", "Si", "Si", "Si", "Si", "Si", "Si", "Si", "Si", "Si", "Si", "Si", "Si", "Si", "Si", "Si", "Si", "Si", "Si", "Si", "Si", "Si", "Si", "Si", "Si", "Si", "Si", "Si", "Si", "Si", "Si", "Si", "Si", "Si", "Si", "Si", "Si", "Si", "Si", "Si", "Si", "Si", "Si", "Si", "Si", "Si", "Si", "Si", "Si", "Si", "Si", "Si", "Si", "Si", "Si", "Si", "Si", "Si", "Si", "Si", "Si", "Si", "Zr", "Zr", "Si", "Si", "Si", "Si", "Si", "Si", "Si", "Si", "Zr", "Zr", "Zr", "Mo", "Mo", "Mo", "Mo", "Mo", "Mo", "Zr", "Zr", "Zr", "Mo", "Mo", "Mo", "Mo", "Mo", "Mo", "Zr", "Zr", "Zr", "Mo", "Mo", "Mo", "Mo", "Mo", "Mo", "Zr", "Zr", "Zr", "Mo", "Mo", "Mo", "Mo", "Mo", "Mo", "Zr", "Zr", "Zr", "Mo", "Mo", "Mo", "Mo", "Mo", "Mo", "Zr", "Zr", "Zr"], "cartesian_positions_angstrom": [[-4.329, 5.239, -17.443], [-4.325, 2.533, -17.442], [-14.59, 5.219, -17.449], [-14.595, 2.509, -17.442], [-9.448, 2.529, -17.346], [-9.452, 5.258, -17.338], [-6.935, 3.923, -16.435], [-11.998, 3.866, -16.446], [-1.75, 3.908, -16.439], [-5.619, 1.187, -15.576], [-13.32, 1.12, -15.535], [-10.808, 1.14, -15.473], [-3.004, 1.176, -15.488], [-0.498, 1.173, -15.45], [-8.219, 1.19, -15.234], [-4.311, 3.865, -14.528], [-14.598, 3.842, -14.498], [-9.413, 3.953, -14.121], [-6.745, 2.751, -13.928], [-12.108, 2.629, -13.917], [-1.787, 2.705, -13.903], [-6.693, 5.144, -13.829], [-12.12, 5.066, -13.83], [-4.341, 1.005, -13.339], [-14.525, 1.037, -13.281], [-9.993, 1.217, -13.188], [-1.75, 5.376, -13.091], [-7.737, 1.318, -11.884], [-5.342, 2.503, -11.819], [-13.484, 2.602, -11.7], [-11.684, 4.241, -11.61], [-7.696, 4.036, -11.562], [-3.727, 4.136, -11.56], [-15.286, 4.073, -11.524], [-1.822, 2.697, -11.502], [-9.817, 2.888, -11.391], [-5.751, 1.358, -9.67], [-11.558, 0.062, -9.627], [-13.46, 1.421, -9.635], [-15.324, 5.444, -9.615], [-1.905, 1.3, -9.614], [-3.86, 5.421, -9.611], [-9.626, 1.385, -9.561], [-7.706, 5.388, -9.558], [-5.76, 2.715, -7.731], [-11.542, 4.112, -7.712], [-1.905, 2.709, -7.711], [-13.457, 2.75, -7.699], [-15.378, 4.091, -7.69], [-9.622, 2.749, -7.656], [-3.834, 4.062, -7.698], [-7.682, 4.061, -7.64], [-13.461, 1.371, -5.78], [-9.619, 1.361, -5.759], [-5.756, 1.365, -5.786], [-1.92, 1.361, -5.775], [-11.544, 0.008, -5.77], [-7.684, 0.022, -5.752], [-3.84, -0.006, -5.776], [0.002, 0.007, -5.767], [-11.539, 4.08, -3.846], [-7.693, 4.08, -3.846], [-3.846, 4.08, -3.846], [0.0, 4.08, -3.846], [-9.616, 2.72, -3.846], [-5.77, 2.72, -3.846], [-1.923, 2.72, -3.846], [-13.462, 2.72, -3.846], [-9.616, 1.36, -1.923], [-5.77, 1.36, -1.923], [-1.923, 1.36, -1.923], [-13.462, 1.36, -1.923], [-7.693, 0.0, -1.923], [-3.846, 0.0, -1.923], [0.0, 0.0, -1.923], [-11.539, 0.0, -1.923], [-7.693, 4.08, 0.0], [-3.846, 4.08, 0.0], [0.0, 4.08, 0.0], [-11.539, 4.08, 0.0], [-5.77, 2.72, 0.0], [-1.923, 2.72, 0.0], [-13.462, 2.72, 0.0], [-9.616, 2.72, 0.0], [-5.77, 1.36, 1.923], [-1.923, 1.36, 1.923], [-13.462, 1.36, 1.923], [-9.616, 1.36, 1.923], [-3.846, 0.0, 1.923], [0.0, 0.0, 1.923], [-11.539, 0.0, 1.923], [-7.693, 0.0, 1.923], [-3.846, 4.08, 3.846], [0.0, 4.08, 3.846], [-11.539, 4.08, 3.846], [-7.693, 4.08, 3.846], [-1.923, 2.72, 3.846], [-13.462, 2.72, 3.846], [-9.616, 2.72, 3.846], [-5.77, 2.72, 3.846], [-1.919, 1.319, 5.73], [-13.462, 1.337, 5.768], [-9.617, 1.357, 5.767], [-5.781, 1.38, 5.79], [0.005, -0.02, 5.803], [-11.534, -0.016, 5.783], [-7.695, 0.017, 5.77], [-3.864, 0.016, 5.747], [-3.873, 4.085, 7.646], [-11.538, 4.003, 7.682], [-1.945, 2.659, 7.633], [-9.571, 2.708, 7.69], [-13.49, 2.682, 7.688], [-7.706, 4.123, 7.701], [-5.806, 2.765, 7.707], [-15.376, 4.064, 7.746], [-4.066, 0.167, 9.46], [-11.455, 5.394, 9.57], [-9.54, 1.338, 9.599], [-13.356, 1.39, 9.633], [-1.952, 1.306, 9.63], [-5.943, 1.502, 9.693], [-7.74, 5.307, 9.762], [-14.973, 5.201, 9.892], [-1.989, 4.027, 9.961], [-11.383, 2.658, 11.159], [-4.236, 3.94, 11.267], [-8.767, 3.764, 11.359], [-13.965, 3.726, 11.422], [-6.373, 2.354, 11.901], [-0.936, 2.427, 11.906], [-11.42, -0.016, 11.978], [-6.359, 5.356, 11.994], [-0.988, 0.031, 11.999], [-3.661, 1.234, 12.191], [-8.848, 1.13, 12.573], [-13.944, 1.147, 12.605], [-2.463, 3.915, 13.305], [-10.133, 3.898, 13.528], [-12.637, 3.902, 13.572], [-5.055, 3.867, 13.551], [-7.567, 3.85, 13.612], [-15.25, 3.911, 13.655], [-11.39, 1.197, 14.516], [-6.247, 1.156, 14.519], [-1.183, 1.21, 14.51], [-3.702, 2.542, 15.412], [-3.701, 5.254, 15.422], [-8.854, 5.241, 15.514], [-8.846, 2.51, 15.522], [-13.967, 5.263, 15.526], [-13.968, 2.527, 15.527], [-1.181, 3.91, 16.408], [-11.407, 3.898, 16.462], [-6.259, 3.883, 16.439], [-12.696, 1.179, 17.418], [-7.547, 1.162, 17.411], [-2.453, 1.18, 17.356], [-15.281, 1.182, 17.413], [-10.13, 1.175, 17.411], [-4.991, 1.168, 17.378], [-13.987, 3.902, 18.398], [-8.85, 3.894, 18.393], [-3.717, 3.894, 18.356], [-11.426, 2.537, 19.351], [-6.283, 2.531, 19.323], [-1.165, 2.534, 19.317], [-11.426, 5.261, 19.352], [-6.284, 5.246, 19.327], [-1.159, 5.253, 19.322], [-13.987, 1.181, 20.301], [-8.861, 1.178, 20.283], [-3.718, 1.171, 20.258], [-10.163, 3.903, 21.261], [-5.003, 3.891, 21.247], [-15.26, 3.891, 21.282], [-12.724, 3.908, 21.306], [-7.576, 3.896, 21.263], [-2.425, 3.883, 21.24], [-11.455, 1.196, 22.254], [-6.287, 1.178, 22.205], [-1.146, 1.166, 22.218]]}, "structure_relaxed_in_r2scan": {"lattice_angstrom": [[0.0, 5.44, 0.0], [-15.386, 0.0, 0.0], [-4.513, 0.046, 40.607]], "species": ["Mo", "Mo", "Mo", "Mo", "Mo", "Mo", "Zr", "Zr", "Zr", "Mo", "Mo", "Mo", "Mo", "Mo", "Mo", "Zr", "Zr", "Zr", "Si", "Si", "Si", "Si", "Si", "Si", "Si", "Si", "Zr", "Zr", "Si", "Si", "Si", "Si", "Si", "Si", "Si", "Si", "Si", "Si", "Si", "Si", "Si", "Si", "Si", "Si", "Si", "Si", "Si", "Si", "Si", "Si", "Si", "Si", "Si", "Si", "Si", "Si", "Si", "Si", "Si", "Si", "Si", "Si", "Si", "Si", "Si", "Si", "Si", "Si", "Si", "Si", "Si", "Si", "Si", "Si", "Si", "Si", "Si", "Si", "Si", "Si", "Si", "Si", "Si", "Si", "Si", "Si", "Si", "Si", "Si", "Si", "Si", "Si", "Si", "Si", "Si", "Si", "Si", "Si", "Si", "Si", "Si", "Si", "Si", "Si", "Si", "Si", "Si", "Si", "Si", "Si", "Si", "Si", "Si", "Si", "Si", "Si", "Si", "Si", "Si", "Si", "Si", "Si", "Si", "Si", "Zr", "Zr", "Si", "Si", "Si", "Si", "Si", "Si", "Si", "Si", "Zr", "Zr", "Zr", "Mo", "Mo", "Mo", "Mo", "Mo", "Mo", "Zr", "Zr", "Zr", "Mo", "Mo", "Mo", "Mo", "Mo", "Mo", "Zr", "Zr", "Zr", "Mo", "Mo", "Mo", "Mo", "Mo", "Mo", "Zr", "Zr", "Zr", "Mo", "Mo", "Mo", "Mo", "Mo", "Mo", "Zr", "Zr", "Zr", "Mo", "Mo", "Mo", "Mo", "Mo", "Mo", "Zr", "Zr", "Zr"], "cartesian_positions_angstrom": [[-4.338, 5.155, -17.438], [-4.344, 2.447, -17.425], [-14.586, 5.134, -17.455], [-14.585, 2.422, -17.448], [-9.45, 2.477, -17.353], [-9.456, 5.199, -17.335], [-6.964, 3.885, -16.399], [-11.998, 3.803, -16.46], [-1.757, 3.815, -16.449], [-5.619, 1.137, -15.528], [-13.318, 1.049, -15.519], [-10.766, 1.062, -15.46], [-3.011, 1.086, -15.5], [-0.49, 1.064, -15.457], [-8.196, 1.156, -15.204], [-4.355, 3.812, -14.534], [-14.577, 3.75, -14.543], [-9.401, 3.887, -14.056], [-6.754, 2.725, -13.862], [-12.092, 2.578, -13.924], [-1.782, 2.616, -13.91], [-6.738, 5.106, -13.747], [-12.104, 5.006, -13.836], [-4.25, 0.912, -13.309], [-14.538, 0.914, -13.244], [-10.069, 1.169, -13.13], [-1.74, 5.246, -13.186], [-7.798, 1.373, -11.832], [-5.296, 2.394, -11.846], [-13.454, 2.56, -11.745], [-11.744, 4.29, -11.578], [-7.74, 4.04, -11.6], [-3.768, 4.134, -11.597], [-15.212, 4.115, -11.56], [-1.795, 2.744, -11.53], [-9.92, 2.889, -11.366], [-5.753, 1.366, -9.675], [-11.564, 0.095, -9.591], [-13.468, 1.453, -9.625], [-15.31, 5.451, -9.624], [-1.893, 1.332, -9.629], [-3.855, 5.432, -9.642], [-9.647, 1.422, -9.532], [-7.724, 5.406, -9.565], [-5.757, 2.724, -7.744], [-11.545, 4.126, -7.697], [-1.901, 2.711, -7.711], [-13.458, 2.767, -7.691], [-15.381, 4.101, -7.693], [-9.618, 2.776, -7.642], [-3.825, 4.071, -7.717], [-7.676, 4.079, -7.651], [-13.463, 1.378, -5.78], [-9.616, 1.366, -5.758], [-5.752, 1.374, -5.792], [-1.921, 1.366, -5.773], [-11.544, 0.016, -5.763], [-7.678, 0.029, -5.757], [-3.839, -0.007, -5.785], [0.001, 0.011, -5.768], [-11.539, 4.08, -3.846], [-7.693, 4.08, -3.846], [-3.846, 4.08, -3.846], [0.0, 4.08, -3.846], [-9.616, 2.72, -3.846], [-5.77, 2.72, -3.846], [-1.923, 2.72, -3.846], [-13.462, 2.72, -3.846], [-9.616, 1.36, -1.923], [-5.77, 1.36, -1.923], [-1.923, 1.36, -1.923], [-13.462, 1.36, -1.923], [-7.693, 0.0, -1.923], [-3.846, 0.0, -1.923], [0.0, 0.0, -1.923], [-11.539, 0.0, -1.923], [-7.693, 4.08, 0.0], [-3.846, 4.08, 0.0], [0.0, 4.08, 0.0], [-11.539, 4.08, 0.0], [-5.77, 2.72, 0.0], [-1.923, 2.72, 0.0], [-13.462, 2.72, 0.0], [-9.616, 2.72, 0.0], [-5.77, 1.36, 1.923], [-1.923, 1.36, 1.923], [-13.462, 1.36, 1.923], [-9.616, 1.36, 1.923], [-3.846, 0.0, 1.923], [0.0, 0.0, 1.923], [-11.539, 0.0, 1.923], [-7.693, 0.0, 1.923], [-3.846, 4.08, 3.846], [0.0, 4.08, 3.846], [-11.539, 4.08, 3.846], [-7.693, 4.08, 3.846], [-1.923, 2.72, 3.846], [-13.462, 2.72, 3.846], [-9.616, 2.72, 3.846], [-5.77, 2.72, 3.846], [-1.91, 1.34, 5.739], [-13.454, 1.349, 5.778], [-9.617, 1.37, 5.769], [-5.786, 1.393, 5.779], [0.009, -0.012, 5.807], [-11.528, -0.012, 5.782], [-7.696, 0.029, 5.761], [-3.857, 0.048, 5.728], [-3.889, 4.128, 7.61], [-11.523, 4.045, 7.697], [-1.963, 2.682, 7.643], [-9.554, 2.724, 7.698], [-13.483, 2.702, 7.711], [-7.71, 4.164, 7.7], [-5.807, 2.806, 7.67], [-15.377, 4.081, 7.746], [-4.17, 0.162, 9.438], [-11.429, 5.454, 9.6], [-9.467, 1.386, 9.634], [-13.393, 1.412, 9.669], [-1.992, 1.323, 9.677], [-5.987, 1.569, 9.661], [-7.701, 5.284, 9.816], [-14.927, 5.12, 9.915], [-2.042, 4.096, 9.907], [-11.372, 2.55, 11.254], [-4.318, 3.898, 11.204], [-8.78, 3.652, 11.323], [-13.887, 3.646, 11.386], [-6.364, 2.312, 11.911], [-0.982, 2.403, 11.822], [-11.42, -0.081, 11.984], [-6.347, 5.323, 12.001], [-1.005, 0.023, 11.933], [-3.654, 1.186, 12.124], [-8.83, 1.053, 12.618], [-13.989, 1.111, 12.607], [-2.446, 3.896, 13.275], [-10.127, 3.811, 13.533], [-12.647, 3.83, 13.576], [-5.019, 3.808, 13.533], [-7.571, 3.798, 13.599], [-15.256, 3.881, 13.605], [-11.398, 1.125, 14.526], [-6.25, 1.114, 14.534], [-1.212, 1.188, 14.471], [-3.706, 2.506, 15.408], [-3.696, 5.223, 15.424], [-8.844, 5.176, 15.522], [-8.844, 2.448, 15.53], [-13.983, 5.202, 15.505], [-13.973, 2.47, 15.513], [-1.179, 3.876, 16.369], [-11.41, 3.842, 16.446], [-6.25, 3.844, 16.427], [-12.695, 1.128, 17.427], [-7.543, 1.117, 17.413], [-2.437, 1.145, 17.356], [-15.278, 1.142, 17.391], [-10.142, 1.119, 17.43], [-4.997, 1.129, 17.394], [-13.985, 3.862, 18.387], [-8.85, 3.846, 18.392], [-3.706, 3.852, 18.351], [-11.419, 2.501, 19.371], [-6.275, 2.489, 19.337], [-1.152, 2.495, 19.316], [-11.425, 5.22, 19.372], [-6.272, 5.206, 19.334], [-1.148, 5.218, 19.322], [-13.978, 1.146, 20.323], [-8.862, 1.136, 20.314], [-3.702, 1.129, 20.28], [-10.156, 3.866, 21.297], [-5.001, 3.841, 21.259], [-15.261, 3.862, 21.277], [-12.706, 3.878, 21.326], [-7.562, 3.848, 21.267], [-2.41, 3.845, 21.258], [-11.446, 1.171, 22.315], [-6.275, 1.128, 22.241], [-1.123, 1.135, 22.252]]}}, {"contact_face": "(100)", "contact_strains_percent": [1.3, -4.5], "area_angstrom2": 83.7, "formula": "Mo36Si103Zr24", "electron_barrier_eV": 0.34, "hole_barrier_eV": 0.78, "interface_energy_J_per_m2": -0.1, "rough_electron_barriers_at_the_semiconductors_upper_and_lower_faces_from_the_field_in_its_middle_eV": [0.27, 0.4], "depth_of_the_deepest_atom_whose_bonding_differs_from_the_bulks_angstrom": 3.7, "k_mesh": [4, 4, 1], "largest_force_eV_per_angstrom": 0.115, "relaxation_settled": true, "thickest_mixed_layer_angstrom": 2.2, "contact_atoms": 60, "contact_atoms_over_3.6_angstrom_from_the_semiconductors": 33, "structure_from_the_learned_potential": {"lattice_angstrom": [[-7.693, 0.0, 0.0], [-3.846, -10.879, 0.0], [-2.239, -1.098, 36.628]], "species": ["Mo", "Mo", "Mo", "Mo", "Mo", "Mo", "Zr", "Zr", "Zr", "Mo", "Mo", "Mo", "Mo", "Mo", "Mo", "Zr", "Zr", "Zr", "Si", "Si", "Si", "Si", "Si", "Si", "Si", "Si", "Si", "Si", "Zr", "Si", "Si", "Si", "Si", "Si", "Si", "Si", "Si", "Si", "Si", "Si", "Si", "Si", "Si", "Si", "Si", "Si", "Si", "Si", "Si", "Si", "Si", "Si", "Si", "Si", "Si", "Si", "Si", "Si", "Si", "Si", "Si", "Si", "Si", "Si", "Si", "Si", "Si", "Si", "Si", "Si", "Si", "Si", "Si", "Si", "Si", "Si", "Si", "Si", "Si", "Si", "Si", "Si", "Si", "Si", "Si", "Si", "Si", "Si", "Si", "Si", "Si", "Si", "Si", "Si", "Si", "Si", "Si", "Si", "Si", "Si", "Si", "Si", "Si", "Si", "Si", "Si", "Si", "Si", "Si", "Si", "Si", "Si", "Si", "Si", "Si", "Zr", "Zr", "Si", "Si", "Si", "Si", "Si", "Si", "Si", "Zr", "Zr", "Zr", "Mo", "Mo", "Mo", "Mo", "Mo", "Mo", "Zr", "Zr", "Zr", "Mo", "Mo", "Mo", "Mo", "Mo", "Mo", "Zr", "Zr", "Zr", "Mo", "Mo", "Mo", "Mo", "Mo", "Mo", "Zr", "Zr", "Zr", "Mo", "Mo", "Mo", "Mo", "Mo", "Mo", "Zr", "Zr", "Zr"], "cartesian_positions_angstrom": [[-3.876, -8.875, -15.636], [-9.611, -10.73, -15.602], [-5.797, -7.049, -15.634], [-7.731, -5.207, -15.593], [-3.837, -1.644, -15.514], [-1.942, -3.399, -15.491], [-2.943, -6.146, -14.664], [-6.713, -9.802, -14.66], [-6.758, -2.518, -14.525], [-7.791, -7.038, -13.783], [-9.536, -8.884, -13.78], [-3.992, -3.528, -13.625], [-3.787, -10.645, -13.597], [-5.854, -5.252, -13.53], [-1.852, -1.691, -13.419], [-4.887, -7.979, -12.648], [-4.72, -0.657, -12.508], [-8.673, -4.35, -12.439], [-5.824, -10.484, -12.13], [-9.749, -7.006, -12.13], [-7.609, -8.873, -12.083], [-3.824, -5.464, -11.951], [-5.873, -3.326, -11.819], [-7.472, -1.528, -11.804], [-3.229, -2.87, -11.492], [-10.504, -9.24, -11.51], [-6.909, -6.482, -11.494], [-7.62, -10.297, -10.079], [-1.989, -1.314, -9.978], [-5.372, -9.326, -9.932], [-1.98, -4.112, -9.595], [-3.933, -5.363, -9.569], [-7.658, -5.402, -9.567], [-5.802, -3.999, -9.537], [-7.44, -0.19, -9.506], [-9.629, -9.53, -9.378], [-3.792, -1.262, -7.804], [-5.745, -8.192, -7.807], [-3.9, -6.781, -7.705], [-7.685, -6.838, -7.713], [-5.707, -2.637, -7.676], [-1.957, -2.784, -7.595], [-9.668, -8.077, -7.59], [-7.714, -1.444, -7.561], [-9.608, -9.53, -5.749], [-5.776, -9.488, -5.814], [-5.754, -4.049, -5.783], [-1.919, -4.157, -5.719], [-7.65, -5.458, -5.788], [-3.875, -5.445, -5.768], [-3.819, 0.0, -5.802], [-0.021, 0.031, -5.74], [-7.693, -6.8, -3.846], [-3.846, -6.8, -3.846], [-3.846, -1.36, -3.846], [-7.693, -1.36, -3.846], [-5.77, -2.72, -3.846], [-1.923, -2.72, -3.846], [-5.77, -8.159, -3.846], [-9.616, -8.159, -3.846], [-5.77, -4.08, -1.923], [-1.923, -4.08, -1.923], [-5.77, -9.519, -1.923], [-9.616, -9.519, -1.923], [-3.846, 0.0, -1.923], [0.0, 0.0, -1.923], [-3.846, -5.44, -1.923], [-7.693, -5.44, -1.923], [-3.846, -1.36, 0.0], [-7.693, -1.36, 0.0], [-3.846, -6.8, 0.0], [-7.693, -6.8, 0.0], [-5.77, -8.159, 0.0], [-9.616, -8.159, 0.0], [-1.923, -2.72, 0.0], [-5.77, -2.72, 0.0], [-5.77, -9.519, 1.923], [-9.616, -9.519, 1.923], [-1.923, -4.08, 1.923], [-5.77, -4.08, 1.923], [-3.846, -5.44, 1.923], [-7.693, -5.44, 1.923], [0.0, 0.0, 1.923], [-3.846, 0.0, 1.923], [-3.846, -6.8, 3.846], [-7.693, -6.8, 3.846], [-7.693, -1.36, 3.846], [-3.846, -1.36, 3.846], [-1.923, -2.72, 3.846], [-5.77, -2.72, 3.846], [-9.616, -8.159, 3.846], [-5.77, -8.159, 3.846], [-1.918, -4.034, 5.79], [-5.802, -4.055, 5.779], [-9.607, -9.571, 5.747], [-5.752, -9.582, 5.724], [0.02, -0.055, 5.84], [-3.831, -0.018, 5.785], [-7.736, -5.449, 5.79], [-3.854, -5.365, 5.698], [-3.918, -6.881, 7.437], [-5.739, -2.587, 7.656], [-1.855, -2.652, 7.716], [-5.824, -8.178, 7.565], [-7.777, -6.913, 7.672], [-3.76, -1.283, 7.786], [-9.759, -8.268, 7.689], [-7.64, -1.225, 7.941], [-3.91, -5.619, 9.333], [-5.742, -4.158, 9.374], [-2.03, -4.249, 9.422], [-7.672, -5.405, 9.462], [-10.658, -9.623, 9.458], [-5.414, -9.226, 9.605], [-3.174, -0.172, 9.857], [-9.29, -7.183, 10.538], [-6.181, -1.192, 10.5], [-1.087, -0.474, 11.089], [-5.029, -3.456, 11.442], [-6.069, -8.025, 11.548], [-4.188, -6.45, 11.618], [-8.349, -10.088, 11.604], [-2.059, -4.414, 11.761], [-8.04, -2.753, 11.792], [-3.351, -9.184, 12.153], [-6.98, -5.41, 12.329], [-3.172, -1.775, 12.341], [-8.026, -8.156, 13.168], [-9.938, -6.394, 13.27], [-6.174, -9.993, 13.236], [-6.145, -2.653, 13.485], [-7.986, -0.873, 13.446], [-4.062, -4.586, 13.378], [-5.16, 0.012, 14.244], [-5.136, -7.299, 14.251], [-8.949, -3.613, 14.354], [-9.943, -8.173, 15.214], [-8.001, -6.351, 15.24], [-4.183, -9.959, 15.268], [-2.288, -0.884, 15.29], [-4.169, -2.71, 15.303], [-6.072, -4.547, 15.303], [-3.191, -5.47, 16.232], [-7.064, -1.793, 16.281], [-7.087, -9.055, 16.172], [-4.194, -8.172, 17.154], [-8.014, -4.526, 17.208], [-4.19, -0.898, 17.192], [-6.089, -6.347, 17.17], [-2.264, -2.734, 17.209], [-9.932, -9.954, 17.17], [-5.133, -3.628, 18.188], [-1.306, 0.0, 18.149], [-8.985, -7.238, 18.134], [-4.188, -6.325, 19.123], [-8.045, -2.718, 19.158], [-8.031, -9.977, 19.094], [-6.111, -8.144, 19.093], [-2.252, -4.531, 19.165], [-6.094, -0.924, 19.14], [-7.072, -5.416, 20.1], [-3.212, -1.83, 20.131], [-10.915, -9.06, 20.022]]}, "structure_relaxed_in_r2scan": {"lattice_angstrom": [[-7.693, 0.0, 0.0], [-3.846, -10.879, 0.0], [-2.241, -1.037, 36.657]], "species": ["Mo", "Mo", "Mo", "Mo", "Mo", "Mo", "Zr", "Zr", "Zr", "Mo", "Mo", "Mo", "Mo", "Mo", "Mo", "Zr", "Zr", "Zr", "Si", "Si", "Si", "Si", "Si", "Si", "Si", "Si", "Si", "Si", "Zr", "Si", "Si", "Si", "Si", "Si", "Si", "Si", "Si", "Si", "Si", "Si", "Si", "Si", "Si", "Si", "Si", "Si", "Si", "Si", "Si", "Si", "Si", "Si", "Si", "Si", "Si", "Si", "Si", "Si", "Si", "Si", "Si", "Si", "Si", "Si", "Si", "Si", "Si", "Si", "Si", "Si", "Si", "Si", "Si", "Si", "Si", "Si", "Si", "Si", "Si", "Si", "Si", "Si", "Si", "Si", "Si", "Si", "Si", "Si", "Si", "Si", "Si", "Si", "Si", "Si", "Si", "Si", "Si", "Si", "Si", "Si", "Si", "Si", "Si", "Si", "Si", "Si", "Si", "Si", "Si", "Si", "Si", "Si", "Si", "Si", "Si", "Zr", "Zr", "Si", "Si", "Si", "Si", "Si", "Si", "Si", "Zr", "Zr", "Zr", "Mo", "Mo", "Mo", "Mo", "Mo", "Mo", "Zr", "Zr", "Zr", "Mo", "Mo", "Mo", "Mo", "Mo", "Mo", "Zr", "Zr", "Zr", "Mo", "Mo", "Mo", "Mo", "Mo", "Mo", "Zr", "Zr", "Zr", "Mo", "Mo", "Mo", "Mo", "Mo", "Mo", "Zr", "Zr", "Zr"], "cartesian_positions_angstrom": [[-3.941, -8.867, -15.628], [-9.678, -10.709, -15.608], [-5.851, -7.03, -15.63], [-7.781, -5.204, -15.615], [-3.896, -1.627, -15.546], [-2.002, -3.406, -15.525], [-2.981, -6.137, -14.654], [-6.799, -9.793, -14.659], [-6.808, -2.535, -14.571], [-7.803, -7.033, -13.797], [-9.607, -8.896, -13.746], [-4.005, -3.49, -13.642], [-3.828, -10.641, -13.616], [-5.893, -5.232, -13.546], [-1.902, -1.688, -13.447], [-4.934, -7.96, -12.652], [-4.757, -0.635, -12.514], [-8.688, -4.27, -12.434], [-5.879, -10.48, -12.162], [-9.714, -6.94, -12.128], [-7.665, -8.87, -12.078], [-3.821, -5.432, -11.99], [-5.904, -3.297, -11.835], [-7.522, -1.565, -11.814], [-3.32, -2.857, -11.451], [-10.531, -9.048, -11.413], [-6.981, -6.487, -11.49], [-7.619, -10.317, -10.061], [-2.01, -1.294, -10.0], [-5.366, -9.304, -9.971], [-1.97, -4.08, -9.583], [-3.91, -5.354, -9.595], [-7.662, -5.39, -9.545], [-5.789, -3.986, -9.554], [-7.468, -0.162, -9.53], [-9.622, -9.546, -9.358], [-3.794, -1.262, -7.792], [-5.732, -8.212, -7.819], [-3.9, -6.778, -7.72], [-7.664, -6.844, -7.705], [-5.716, -2.63, -7.678], [-1.98, -2.782, -7.572], [-9.66, -8.079, -7.581], [-7.737, -1.437, -7.584], [-9.604, -9.534, -5.746], [-5.773, -9.488, -5.81], [-5.753, -4.051, -5.787], [-1.909, -4.162, -5.713], [-7.646, -5.467, -5.784], [-3.869, -5.447, -5.776], [-3.815, -0.006, -5.804], [-0.021, 0.024, -5.75], [-7.693, -6.8, -3.846], [-3.846, -6.8, -3.846], [-3.846, -1.36, -3.846], [-7.693, -1.36, -3.846], [-5.77, -2.72, -3.846], [-1.923, -2.72, -3.846], [-5.77, -8.159, -3.846], [-9.616, -8.159, -3.846], [-5.77, -4.08, -1.923], [-1.923, -4.08, -1.923], [-5.77, -9.519, -1.923], [-9.616, -9.519, -1.923], [-3.846, 0.0, -1.923], [0.0, 0.0, -1.923], [-3.846, -5.44, -1.923], [-7.693, -5.44, -1.923], [-3.846, -1.36, 0.0], [-7.693, -1.36, 0.0], [-3.846, -6.8, 0.0], [-7.693, -6.8, 0.0], [-5.77, -8.159, 0.0], [-9.616, -8.159, 0.0], [-1.923, -2.72, 0.0], [-5.77, -2.72, 0.0], [-5.77, -9.519, 1.923], [-9.616, -9.519, 1.923], [-1.923, -4.08, 1.923], [-5.77, -4.08, 1.923], [-3.846, -5.44, 1.923], [-7.693, -5.44, 1.923], [0.0, 0.0, 1.923], [-3.846, 0.0, 1.923], [-3.846, -6.8, 3.846], [-7.693, -6.8, 3.846], [-7.693, -1.36, 3.846], [-3.846, -1.36, 3.846], [-1.923, -2.72, 3.846], [-5.77, -2.72, 3.846], [-9.616, -8.159, 3.846], [-5.77, -8.159, 3.846], [-1.897, -4.058, 5.792], [-5.758, -4.08, 5.762], [-9.597, -9.578, 5.743], [-5.733, -9.588, 5.724], [0.024, -0.071, 5.852], [-3.817, -0.02, 5.779], [-7.687, -5.457, 5.791], [-3.815, -5.42, 5.736], [-3.796, -6.95, 7.504], [-5.786, -2.572, 7.589], [-1.882, -2.68, 7.715], [-5.696, -8.275, 7.638], [-7.613, -6.901, 7.676], [-3.791, -1.29, 7.771], [-9.548, -8.268, 7.681], [-7.698, -1.227, 7.958], [-3.923, -5.622, 9.356], [-5.706, -4.121, 9.319], [-1.988, -4.283, 9.437], [-7.583, -5.406, 9.485], [-9.975, -9.526, 9.65], [-5.628, -9.236, 9.775], [-3.356, -0.209, 9.875], [-9.362, -7.01, 10.511], [-6.197, -1.187, 10.424], [-1.127, -0.424, 10.886], [-5.074, -3.42, 11.409], [-6.186, -7.874, 11.579], [-4.277, -6.383, 11.657], [-8.478, -10.005, 11.646], [-2.138, -4.304, 11.778], [-8.083, -2.692, 11.753], [-3.467, -9.118, 12.073], [-7.081, -5.319, 12.345], [-3.227, -1.666, 12.285], [-8.113, -8.079, 13.206], [-9.992, -6.322, 13.272], [-6.253, -9.926, 13.224], [-6.199, -2.546, 13.418], [-8.09, -0.734, 13.325], [-4.158, -4.493, 13.368], [-5.268, 0.1, 14.257], [-5.206, -7.238, 14.261], [-9.03, -3.519, 14.327], [-10.017, -8.096, 15.235], [-8.077, -6.27, 15.248], [-4.284, -9.896, 15.248], [-2.362, -0.806, 15.259], [-4.245, -2.635, 15.287], [-6.143, -4.448, 15.279], [-3.264, -5.382, 16.195], [-7.146, -1.715, 16.231], [-7.154, -8.988, 16.182], [-4.255, -8.084, 17.169], [-8.091, -4.452, 17.19], [-4.255, -0.824, 17.202], [-6.156, -6.277, 17.181], [-2.317, -2.645, 17.2], [-10.01, -9.899, 17.179], [-5.198, -3.559, 18.18], [-1.376, 0.07, 18.158], [-9.048, -7.17, 18.148], [-4.25, -6.262, 19.12], [-8.096, -2.659, 19.146], [-8.1, -9.917, 19.115], [-6.168, -8.077, 19.121], [-2.31, -4.454, 19.148], [-6.162, -0.848, 19.14], [-7.116, -5.349, 20.13], [-3.277, -1.771, 20.16], [-10.978, -8.996, 20.06]]}}], "notes_on_the_results": {"notes": ["the chemical potentials given are in the middle of the range that the two crystals allow; the search could add or remove atoms at those, as if from a reservoir, and the interface energy includes what that gained; had the two crystals been their only source, with pure elements left over, the same cells would give about 0.0 J/m², or less if those elements reacted in turn", "in all of its cells the two crystals have mixed, so the interface isn't abrupt: the barrier there is that of the mixed layer found, and not of the contact's own crystal and face, and the interface energy includes the heat of that reaction, as far as this thin cell and short search let it go"]}, "run_times": ["structure search with the learned potential PET-MAD, 3 runs (85 to 182 atoms): 347 to 843 s each on 16 vCPUs (AMD EPYC).", "r²SCAN relaxation in our DFT code, 3 runs (85 to 182 atoms): 146 to 548 s each on 16 vCPUs (AMD EPYC, Intel Xeon).", "r²SCAN single point in our DFT code (85 atoms): 154 s on 16 vCPUs (AMD EPYC).", "r²SCAN single point in our DFT code, 2 runs (163 to 182 atoms): 211 to 294 s each on 16 vCPUs (AMD EPYC)."]}